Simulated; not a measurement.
{"title": "A matched pair for the selective deposition of Mo: Mo(CO)₆, with hexyne as the inhibitor, on Mo(110) and on SiO₂", "precursor": "Mo(CO)₆ [hexacarbonylmolybdenum]", "inhibitor": "hexyne [3-hexyne]", "co-reactant": "H₂ [hydrogen]", "series": ["Selective deposition: each precursor, after hexyne [3-hexyne], on two surfaces. The first is bare Mo(110), and the second is amorphous SiO₂ with 4.1 OH per nm²", "Selective deposition: Mo(CO)₆ [hexacarbonylmolybdenum], after each inhibitor, on two surfaces. The first is bare Mo(110), and the second is amorphous SiO₂ with 4.1 OH per nm²"], "method": "Plane-wave PAW DFT, on periodic slabs. Learned potentials quenched any glass and proposed the poses and paths, and r²SCAN+rVV10 refined the lowest, so it gives the structures, bond lengths and charges. The other functionals' energies are single points on those structures, with hybrids only where the slab has a gap. A lower pose or path may exist, and only a few sorts of first reaction were searched. On a layer those were up to three sorts at what is left of the surface, and one attack on the inhibitor.", "known_errors": "Such calculations failed our test of whether they predict a measured selectivity. A kinetic rule, which we fixed beforehand, turned their energies into a call of growth on one surface, on the other, or with no selectivity. It was right for 22 of 50 published cases (44%), where always saying “no selectivity” is right for 25. Of the 25 selective cases it got 6 and had 3 backwards, and it called 9 of the other 25 selective. Where all the functionals agreed it was right for 19 of 38. On 24 further cases it got 11, as does that same guess. This tests the slabs, the energies and that rule together, and says nothing of any one energy's accuracy. The simpler comparisons of rates that are given here weren't tested themselves, and neither they nor the methods' agreement should be read as a forecast of whether or where a film grows. Each surface is one small, ideal patch, which is taken to stay as it is. A rate is that of the most reactive site that was found, however scarce, so a face with few such sites can seem as reactive as one with many. Steps, grain boundaries, dirt, later reactions, the precursor's decomposition in the gas and the growth of nuclei are left out, so a ratio of first steps' rates isn't a film's selectivity. This method's transition states missed our check against measurements: r²SCAN+rVV10 put 18 of 19, mostly of small molecules on silicon and metals, lower against the gas than experiments do, and was off by 0.38 eV on average (76% of their mean size, or 3.7 decades in a rate at 250 °C), and rev-vdW-DF2 by 0.30 eV (59%). A second check judged r²SCAN+rVV10's mean errors by pass marks that we fixed beforehand. Its measurements are mostly of small molecules, and its desorptions mostly of weakly bound ones, near 200 K. The 55 free-energy barriers to desorption from metals were 22% off, mostly too high, which passes, but is no better than guessing one value for all (rev-vdW-DF2 was 30% off, mostly too low, and misses). Without Au and Ag r²SCAN+rVV10's error is 32%, which would miss. The 31 on bare oxides and graphite were 18% off, which passes (rev-vdW-DF2 was 29% off, and misses). The 20 prefactors of desorption were 1.5 decades off, mostly too high, which only just passes, but is no better than guessing one value for all. The 16 free-energy barriers to a first reaction on metals were 26% off, mostly too low, which misses (rev-vdW-DF2 was 26% off, mostly too low, and misses). The 14 free-energy barriers to a layer's decomposition on metals were 51% off, mostly too high, which misses, and is no better than guessing one value for all (rev-vdW-DF2 was 50% off, and misses). The worst was four times too high, in a perfect layer that left its fragments no free site, and 3 more layers gave no value. The 10 chances that a precursor reacts at a collision were 4.2 decades off, too high in 8, which misses, and is no better than guessing one value for all (rev-vdW-DF2 was 4.0 decades off, too high in 8, and misses). About half of those references are our estimates from the dose that saturates a face, whereas the calculation is for its best site. The 12 chances that H₂ or CH₄ reacts at a collision with a metal were 1.6 decades off, too high in 12, which passes (rev-vdW-DF2 was 1.0 decades off, too high in 10, and passes). The 43 full layers' densities were 27% off, which misses. On metals the outcome was right for 42 of 43 molecules that react on heating, and 18 of 27 that leave whole, which misses. Another 5 of its slowest cases hadn't ended. No rate was checked for a precursor of Mo, Ru or Hf, on a native oxide, or for any precursor on a layer. The SiO₂ slab isn't in its lowest form. The values here count from the slab as it was prepared, unless they say otherwise.", "definitions": "Energies are electronic ones, in eV, with no zero-point term. A binding energy, a top and a reaction energy count from the surface and the molecule apart, and are negative where they lie lower. A reaction's top is its highest saddle, or what stands in for one, and its products may lie higher still. Its barrier is that top above the whole molecule's bound state, as it's given. No barrier was searched between that state and the gas or a path's start, so the desorption barrier is taken as the binding's size. A reaction's values are those of the site where its path was followed, and its product may lie lower at another. A table of the fastest reaction's rates takes each method's own fastest at each temperature. But on a layer each reaction's way in from the gas was followed too, and gives the top where it's the harder step. A layer's loss counts from the intact layer, with any co-reactant apart. It's that of one of the better-held molecules, so a weaker one may go sooner, and the last ones later. A method that has no value for it is given r²SCAN+rVV10's in the fates. Those and the uptakes are a freshly dosed layer's, before any co-reactant. A star marks what is bound to the surface, and ·H a molecule or ligand that has taken up a hydrogen.", "rates": {"about": "Rates are by transition-state theory, from each named method's energies on r²SCAN+rVV10's structures, with a value for each temperature. The spread is the range of the methods' logarithms. rev-vdW-DF2 and optB88-vdW are close kin, so their agreement shows little. Gases are ideal, with their translation, rigid rotation, symmetry number and spin. Calculated vibrations are r²SCAN+rVV10's harmonic ones, of the whole molecule and of the surface's light atoms that it engages. A small imaginary one counts as real, and any under 50 cm⁻¹ is raised to that. Estimated vibrations come from a rule of ours, which turns a gas's rigid motions into soft vibrations and is fitted to calculated ones, so their prefactors are only typical ones. On 919 calculated states, most of them outside that fit, it misses the free energy's thermal part by 12% on average (about 13-fold in a rate at 280 °C), and by far more with bulky ligands, so it's shifted to match a like calculated state where there is one. For a bulky precursor that is bonded or reacting on an insulator's layer, that shift instead comes from fits of ours to how tightly its structure is held, made on about 4,000 calculated states. With each face left out in turn, they miss those states' thermal part by 5% on average (about threefold in a rate at 250 °C). They're less sure in the most crowded states, and at a top that is no saddle. On a conductor's layer the same fits are used, and are less sure, since they were made on insulators. They're corrected there by half of their mean miss on the clean face, for that precursor or else for others. Every site is taken to cover 0.2 nm², to match the calculated one, to ignore its neighbours and to trap each molecule that strikes it while it's empty. Desorption follows from that by detailed balance. “At once” marks a constant over kT/h, about 10¹³ s⁻¹, where this theory fails and no spread is given. A reaction's rate is how fast an unreacted site is converted for good, if that were its only reaction. A product can fall back until its by-product leaves, or until a further step uses it up, which is assumed to take a second. Only the time that a site spends unreacted is counted, so a rate can exceed that step's. A layer's group that leaves as a molecule counts as lost only once it's in the gas. An H atom that splits off an arriving molecule on a metal is assumed not to return. The rate includes the wait for a molecule, so it can't exceed the collisions, and methods that all reach that limit may still differ on the barrier. Tunnelling, other conformers and a weakly bound molecule's free gliding are left out, so the spread isn't the whole error. These are single steps on an ideal face, and not rates of growth.", "celsius": [150, 250, 350], "pressures_Pa": {"precursor": 10, "inhibitor": 100, "co-reactant": 100}}, "surfaces": {"Mo(110)": {"is": "bare Mo(110)", "work_function_eV": {"r²SCAN+rVV10": 4.74}}, "SiO₂": {"is": "amorphous SiO₂ with 4.1 OH per nm²", "note": "This is one patch of 1.5 nm² of one glass, whose sites differ from each other and from other patches'. It has strained small rings, and hollows about 5 Å deep.", "slab's_band_edges_from_the_vacuum_eV": {"r²SCAN+rVV10": {"highest_filled": -8.15, "lowest_empty": -1.93}, "HSE06-D3(BJ)": {"highest_filled": -9.09, "lowest_empty": -1.75}}}}, "precursor_on_the_clean_surfaces": {"Mo(110)": {"cell": "1.12 nm², 64 atoms before the gas, 3×3 k-points and 540 eV", "doubts": ["Some of these results are doubtful; see the notes after them."], "whole_molecule": {"shortest_distances_Å": {"its C to the face's Mo": 2.02, "its Mo to the face's Mo": 2.69, "its O to the face's Mo": 2.12}, "its_most_stretched_bond": "Mo–C, by 22%", "bader_charge_of_the_bound_molecule_e": -3.18, "binding_energy_eV": {"r²SCAN+rVV10": -5.35, "rev-vdW-DF2": -4.77, "optB88-vdW": -4.51, "spread": "0.84 eV (16%)"}, "vibrations": "calculated", "desorption": {"log10_prefactor_per_second_at_250_C": 20.0, "log10_rate_constant_per_second": {"r²SCAN+rVV10": [-44.3, -32.0, -23.7], "rev-vdW-DF2": [-37.4, -26.4, -19.0], "optB88-vdW": [-34.3, -23.9, -16.9], "spread": [10.0, 8.1, 6.8]}}}, "fastest_reaction_by_r²SCAN+rVV10_at_250_C": {"equation": "Mo(CO)₆ → Mo(CO)₅* + CO*", "doubts": ["Some of these results are doubtful; see the notes after them."], "sort": "scission of its Mo–CO bond", "bader_charge_of_the_gas's_atoms_at_its_end_e": -3.06, "reaction_energy_eV": {"r²SCAN+rVV10": -5.92, "rev-vdW-DF2": -5.3, "optB88-vdW": -5.03, "spread": "0.89 eV (15%)"}, "vibrations": "calculated", "log10_prefactor_per_second_at_250_C": 12.5, "notes_on_the_results": {"doubts": ["One of its bonds parts where no saddle was located, so its saddle is that of another stage.", "Its reaction energy is that of a lower form of the product, to which no way was calculated."]}}, "notes_on_the_results": {"doubts": ["The bound molecule has a bond far longer than in the gas (Mo–C, by 22%), so it's only loosely called whole."]}}, "SiO₂": {"cell": "1.45 nm², 101 atoms before the gas, 1×1 k-points and 540 eV", "whole_molecule": {"shortest_distances_Å": {"its O to the face's H": 1.9}, "bader_charge_of_the_bound_molecule_e": 0.0, "binding_energy_eV": {"r²SCAN+rVV10": -0.76, "rev-vdW-DF2": -0.64, "optB88-vdW": -0.95, "HSE06-D3(BJ)": -0.89, "ωB97M-V": -0.78, "spread": "0.31 eV (41%)"}, "vibrations": "calculated", "desorption": {"log10_prefactor_per_second_at_250_C": 17.6, "log10_rate_constant_per_second": {"r²SCAN+rVV10": [9.9, 11.4, 12.3], "rev-vdW-DF2": [11.3, 12.5, "at once"], "optB88-vdW": [7.5, 9.5, 10.8], "HSE06-D3(BJ)": [8.3, 10.1, 11.3], "ωB97M-V": [9.6, 11.1, 12.2], "spread": [3.8, 3.0, null]}}}, "fastest_reaction_by_r²SCAN+rVV10_at_250_C": {"equation": "Mo(CO)₆ → Mo(CO)₅* + CO", "sort": "loss of its CO to the gas", "lengths_at_its_top_Å": {"Mo–C, parting": 3.02, "Mo–O, forming": 2.88}, "reaction_energy_with_the_by_product_in_the_gas_eV": {"r²SCAN+rVV10": 0.25, "rev-vdW-DF2": 0.41, "optB88-vdW": 0.06, "HSE06-D3(BJ)": 0.16, "ωB97M-V": 0.05, "spread": "0.36 eV (144%)"}, "desorption_barrier_of_the_by_product_eV": {"r²SCAN+rVV10": 0.11, "rev-vdW-DF2": 0.09, "optB88-vdW": 0.14, "HSE06-D3(BJ)": 0.12, "ωB97M-V": 0.11, "spread": "0.05 eV (45%)"}, "vibrations": "calculated", "log10_prefactor_per_second_at_250_C": 13.3}}}, "inhibitor_on_the_clean_surfaces": {"Mo(110)": {"cell": "1.12 nm², 64 atoms before the gas, 3×3 k-points and 510 eV", "whole_molecule": {"shortest_distances_Å": {"its C to the face's Mo": 2.14}, "its_most_stretched_bond": "C–C, by 17%", "bader_charge_of_the_bound_molecule_e": -1.14, "binding_energy_eV": {"r²SCAN+rVV10": -4.51, "rev-vdW-DF2": -4.14, "optB88-vdW": -4.0, "spread": "0.51 eV (11%)"}, "vibrations": "calculated", "desorption": {"log10_prefactor_per_second_at_250_C": 18.9, "log10_rate_constant_per_second": {"r²SCAN+rVV10": [-34.8, -24.5, -17.6], "rev-vdW-DF2": [-30.3, -20.9, -14.5], "optB88-vdW": [-28.7, -19.6, -13.4], "spread": [6.1, 4.9, 4.2]}}}, "fastest_reaction_by_r²SCAN+rVV10_at_250_C": {"equation": "hexyne → C₆H₉* + H*, by C–H scission", "doubts": ["Some of these results are doubtful; see the notes after them."], "sort": "scission of one of its C–H bonds", "lengths_at_its_top_Å": {"C–H, parting": 1.64}, "bader_charge_of_the_gas's_atoms_at_its_end_e": -1.77, "reaction_energy_eV": {"r²SCAN+rVV10": -4.54, "rev-vdW-DF2": -4.16, "optB88-vdW": -4.0, "spread": "0.54 eV (12%)"}, "vibrations": "calculated", "log10_prefactor_per_second_at_250_C": 13.2, "notes_on_the_results": {"doubts": ["By r²SCAN+rVV10 at 250 °C its H could return within a second, so its rate holds only if that H is carried off.", "Its reaction energy is that of a lower form of the product, to which no way was calculated."]}}}}, "inhibitor_layers": {"Mo(110)": {"form": "a layer of C₆H₉ from hexyne, held by C–Mo bonds (hexyne → C₆H₉* + ½ H₂)", "molecules_in_the_cell": 5, "molecules_per_nm2": 3.3, "height_Å": 4.7, "bonds_to_the_face": {"C–Mo": {"for_each_molecule": 7.2, "mean_Å": 2.26}}, "share_of_the_face_hidden_from_above": 0.96, "widest_opening_from_above_Å": 0.9, "widest_opening_with_one_missing_Å": 2.6, "energy_of_adding_the_first_eV": {"r²SCAN+rVV10": -3.76, "rev-vdW-DF2": -3.53, "optB88-vdW": -3.39, "spread": "0.37 eV (10%)"}, "loss_by_H₂": {"equation": "C₆H₉* + H₂ → hexyne + H*", "doubts": ["Some of these results are doubtful; see the notes after them."], "note": "In r²SCAN+rVV10 its top is crossed far faster than this, and the rate is set by the escape of what leaves.", "reaction_energy_with_the_by_product_adsorbed_eV": {"r²SCAN+rVV10": -1.22, "rev-vdW-DF2": -1.0, "optB88-vdW": -1.0, "spread": "0.22 eV (18%)"}, "reaction_energy_with_the_by_product_in_the_gas_eV": {"r²SCAN+rVV10": 1.8, "rev-vdW-DF2": 1.67, "optB88-vdW": 1.59, "spread": "0.21 eV (12%)"}, "vibrations": "calculated", "log10_rate_per_molecule_per_second": {"r²SCAN+rVV10": [-17.2, -10.0, -5.6], "rev-vdW-DF2": [-13.1, -7.2, -4.3], "optB88-vdW": [-11.5, -6.4]}, "notes_on_the_results": {"doubts": ["Its path passes through a minimum at -1.17 eV in r²SCAN+rVV10, and its rate includes the wait there, with another state's vibrations standing in for that minimum's.", "One of its bonds parts where no saddle was located, so its saddle is that of another stage.", "Its saddle is very loose, or another motion's.", "The layer is crowded, in that its weakest molecule gains 1.1 eV less than a lone one in r²SCAN+rVV10. Any one molecule's loss can relieve that, so a fast loss may only thin the layer."]}}}, "SiO₂": {"form": "a layer of C₆H₁₁ from hexyne, held by C–O bonds, in place of some of the face's H (hexyne + H* → C₆H₁₁*)", "doubts": ["Some of these results are doubtful; see the notes after them."], "molecules_in_the_cell": 5, "molecules_per_nm2": 3.4, "height_Å": 4.4, "bonds_to_the_face": {"C–O": {"for_each_molecule": 1.0, "mean_Å": 1.39}}, "share_of_the_face_hidden_from_above": 0.94, "widest_opening_from_above_Å": 1.2, "widest_opening_with_one_missing_Å": 4.1, "face's_protons_left_in_the_cell": {"O–H": 1}, "energy_of_adding_the_first_eV": {"r²SCAN+rVV10": -1.68, "rev-vdW-DF2": -1.61, "optB88-vdW": -1.79, "HSE06-D3(BJ)": -1.78, "ωB97M-V": -1.64, "spread": "0.18 eV (11%)"}, "notes_on_the_results": {"doubts": ["By r²SCAN+rVV10 this form wouldn't be taken up in 100 s at 100 Pa and then stay for a second, between 100 and 300 °C, so the layer may not form.", "The layer with a hole lies 0.3 eV above the best packing of as many molecules, and one of its face's atoms is 1.6 Å from its place on the clean face. So the hole may be more reactive than a site that was never filled."]}}}, "precursor_on_a_full_layer": {"Mo(110)": {"cell": "1.54 nm², with 163 atoms in the slab and its layer, 2×2 k-points and a cutoff of 540 eV", "not_searched": ["No attack on the inhibitor was searched, since none of the usual sorts suits it and this precursor."], "whole_molecule": {"shortest_distances_Å": {"its C to an inhibitor's H": 2.64}, "height_of_its_Mo_above_the_undisturbed_layer's_highest_heavy_atom_Å": 3.3, "bader_charge_of_the_bound_molecule_e": -0.03, "binding_energy_eV": {"r²SCAN+rVV10": -0.48, "rev-vdW-DF2": -0.39, "optB88-vdW": -0.58, "spread": "0.19 eV (40%)"}, "vibrations": "estimated", "desorption": {"log10_prefactor_per_second_at_250_C": 16.4, "log10_rate_constant_per_second": {"r²SCAN+rVV10": [12.0, 12.9, "at once"], "rev-vdW-DF2": ["at once", "at once", "at once"], "optB88-vdW": [10.8, 11.9, 12.6]}}}, "fastest_reaction_by_r²SCAN+rVV10_at_250_C": {"equation": "Mo(CO)₆ → Mo(CO)₅* + CO*", "doubts": ["Some of these results are doubtful; see the notes after them."], "sort": "scission of its Mo–CO bond", "lengths_at_its_top_Å": {"Mo–C, parting": 2.6}, "reaction_energy_eV": {"r²SCAN+rVV10": -0.82, "rev-vdW-DF2": -0.56, "optB88-vdW": -0.78, "spread": "0.26 eV (32%)"}, "vibrations": "estimated", "log10_prefactor_per_second_at_250_C": 9.8, "notes_on_the_results": {"doubts": ["Its saddle wasn't followed down to the reactants and the products."]}}}, "SiO₂": "It wasn't calculated, since this layer isn't shown to stay at any of these temperatures, by any of the methods."}, "precursor_on_a_layer_with_one_molecule_missing": {"Mo(110)": {"cell": "1.54 nm², with 148 atoms in the slab and its layer, 2×2 k-points and a cutoff of 540 eV", "not_searched": ["No attack on the inhibitor was searched, since none of the usual sorts suits it and this precursor."], "whole_molecule": {"shortest_distances_Å": {"its O to the face's Mo": 2.4}, "height_of_its_Mo_above_the_undisturbed_layer's_highest_heavy_atom_Å": 1.9, "bader_charge_of_the_bound_molecule_e": -0.18, "binding_energy_eV": {"r²SCAN+rVV10": -0.52, "rev-vdW-DF2": -0.34, "optB88-vdW": -0.59, "spread": "0.25 eV (48%)"}, "vibrations": "estimated", "desorption": {"log10_prefactor_per_second_at_250_C": 17.0, "log10_rate_constant_per_second": {"r²SCAN+rVV10": [11.1, 12.2, 13.0], "rev-vdW-DF2": ["at once", "at once", "at once"], "optB88-vdW": [10.3, 11.6, 12.5]}}}}, "SiO₂": "It wasn't calculated, since this layer isn't shown to stay at any of these temperatures, by any of the methods."}, "comparison": {"about": "These are calculated steps on ideal slabs, and no forecast of whether or where a film grows, even where the methods agree. A rule that we built on such steps called 22 of 50 published cases of selective deposition rightly (44%), where always saying “no selectivity” gets 25. What follows comes from the same states as the rates above. The precursor's uptake is how often an empty site gains it for at least a second. Where the bound molecule stays that long, every collision is assumed to count, less any that a calculated saddle before that state turns back. Otherwise it's the collisions times the chance of its likeliest reaction that leaves its central atom there. It has a range where a product can fall back or carry that atom off, or where the whole molecule, if it ignored its neighbours, would fill most sites but leaves within a second, as the further step that uses that state up takes a second or no time. Where r²SCAN+rVV10 has a by-product leave within that second, its calculated exit is the further step, and gives no range. By our own criterion the inhibitor stays where a lone molecule takes the layer's form within 100 s at 100 Pa, and then can't return to the gas within a second. A form that loses an H to a metal, or an acidic one to a bare metallic nitride's N or a metal's adsorbed O (whose hop to the metal is assumed), stays instead unless it's over 0.2 eV uphill in free energy, with that H adsorbed or gone as H₂ at 0.1 Pa, and always where we lack the H's energy. The layer is then taken to be complete, unless heat removes one of its molecules, or takes one over the top of a scission on a metal (other than a β hydrogen's), within a second, which may only thin it, and the precursor then has no rate. Nor has it where a form that wouldn't last crosses such a top, or loses one of two fragments other than H, sooner than it returns to the gas. Otherwise, where no form stays the surface is taken to be clean, though a few molecules may still break there, and where only another form does, whose layer wasn't calculated, the precursor has no rate. A layer is full by our own cut-off on what a further molecule gains, and a missing molecule's site is as it was before the inhibitor came. Further bonds, cross-links and reactions of a molecule's leftover ligands are left out, and only a few sorts of loss were searched. A form that has given off a by-product is assumed not to return, though on a hydroxylated oxide it might, by taking a neighbouring OH's proton.", "the_inhibitor's_fate": {"Mo(110)": {"note": "These leave out its decomposition, which has no calculated rate.", "r²SCAN+rVV10": ["stays unless it decomposes", "stays unless it decomposes", "stays unless it decomposes"], "rev-vdW-DF2": ["stays unless it decomposes", "stays unless it decomposes", "stays unless it decomposes"], "optB88-vdW": ["stays unless it decomposes", "stays unless it decomposes", "stays unless it decomposes"]}, "SiO₂": {"r²SCAN+rVV10": ["reacts too slowly to stay", "reacts too slowly to stay", "reacts too slowly to stay"], "rev-vdW-DF2": ["reacts too slowly to stay", "reacts too slowly to stay", "reacts too slowly to stay"], "optB88-vdW": ["reacts too slowly to stay", "reacts too slowly to stay", "reacts too slowly to stay"], "HSE06-D3(BJ)": ["reacts too slowly to stay", "reacts too slowly to stay", "reacts too slowly to stay"], "ωB97M-V": ["reacts too slowly to stay", "reacts too slowly to stay", "reacts too slowly to stay"]}}, "log10_of_the_precursor's_uptake_on_Mo(110)_over_that_on_SiO₂": {"without the inhibitor": {"r²SCAN+rVV10": [9.9, 8.8, 8.1], "rev-vdW-DF2": [11.6, 10.3], "optB88-vdW": [7.1, 6.6, 6.2]}}, "at_250_C": {"the inhibitor": "By r²SCAN+rVV10, on Mo(110) the inhibitor stays unless it decomposes, and on SiO₂ it reacts too slowly to stay. On Mo(110) one more molecule would still lower the free energy, by about 0.7 eV, so a real layer may be denser, and may block better. On Mo(110) no rate is given for the layer's loss by heat. The film's own surface is like Mo(110), so in this model further doses of the inhibitor would fare on the film as they do there.", "without the inhibitor": "By r²SCAN+rVV10, on Mo(110) the precursor binds by 5.4 eV and stays, and is assumed to be taken up at every collision, which is an upper limit, as any barrier on its way in is left out. On Mo(110) its bound state already has a bond far longer than in the gas, and so is partly reacted. On SiO₂ the precursor is taken up by reacting (Mo(CO)₆ → Mo(CO)₅* + CO), at about 10^-5 s⁻¹. Its calculated uptake is at least tenfold faster on Mo(110) by all 3 methods."}}, "run_times": {"about": "Measured hours of all the calculations that this pair draws on, most of which other records share. A card is a GPU.", "programs": ["dft", "dft", "PET-MAD-S 1.6.0", "simple-dftd3 1.7"], "r²SCAN+rVV10": {"core_hours": 806.5, "card_hours": 0.27}, "rev-vdW-DF2": {"core_hours": 131.76}, "optB88-vdW": {"core_hours": 131.26}, "HSE06-D3(BJ)": {"core_hours": 0.2, "card_hours": 0.11}, "ωB97M-V": {"core_hours": 0.75, "card_hours": 0.21}, "searches, and other runs": {"core_hours": 331.23, "card_hours": 0.18}}}